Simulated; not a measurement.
{"formula": "BaCdS2", "space_group": "Pnma", "property": "effective masses", "method": {"name": "r²SCAN+rVV10 without spin–orbit coupling or phonons, as the bare bands' conductivity masses, averaged over each edge's carriers at 300 K", "program": "The DFT code and BoltzTraP2 26.3.1", "known_error": "In our tests against HSE06 with spin–orbit coupling, r²SCAN's mean masses were 8% off for the electrons of 12 semiconductors and 13% off for the holes of nine, which were mostly too light."}, "notes": ["A carrier's mass is the harmonic mean over directions.", "The distance to the next band is the least at one k-point, among the states within 0.1 eV of the edge.", "The remaining notes are on the crystal's structure and ground state.", "The gap in r²SCAN+rVV10 is typically 20 to 30% too narrow, by our tests."], "caution": "The crystal's structure or ground state is in some doubt; see the notes after the results.", "values": {"electron_mass_mₑ": 0.35, "electron_masses_by_direction_mₑ": {"along b": 0.29, "along a": 0.33, "along c": 0.46}, "electron_density_of_states_mass_mₑ": 0.34, "effective_density_of_conduction_states_at_300_K_per_cm3": 4.9e+18, "conduction_bottom_at": "Γ", "distance_to_the_next_conduction_band_eV": 0.24, "hole_mass_mₑ": 0.98, "hole_masses_by_direction_mₑ": {"along a": 0.38, "along c": 4.4, "along b": 4.7}, "hole_density_of_states_mass_mₑ": 1.9, "effective_density_of_valence_states_at_300_K_per_cm3": 6.7e+19, "valence_top_at": "Γ", "distance_to_the_next_valence_band_eV": 0.0}, "structure": {"cell": {"a": 7.244, "b": 4.19, "c": 13.868}, "sites": [["Ba", "4c", 0.1297, 0.25, 0.1419], ["Cd", "4c", 0.3864, 0.25, 0.8915], ["S", "4c", 0.1113, 0.25, 0.7453], ["S", "4c", 0.2327, 0.25, 0.4762]], "relaxed_in": "r²SCAN+rVV10", "starting_structure": "a measured one from the Crystallography Open Database"}, "ground_state": {"method": "r²SCAN+rVV10", "program": "dft", "energy_above_hull_meV_per_atom": 12, "magnetic_order": "none"}, "notes_on_the_results": {"notes": ["The remaining notes are on the crystal's structure and ground state.", "Learned potentials relaxed some other structures of this formula and put them higher, and DFT didn't calculate them, so one may still be lower."]}, "run_times": {"this_property": ["r²SCAN+rVV10 single point with band energies, 6 runs (16 atoms, 24 k-points): from 10 s (bands at 32 k-points) to 71 s (bands at 320 k-points) on 16 vCPUs (AMD EPYC), summing to 3.0 min.", "BoltzTraP2, band interpolation and Boltzmann transport (16 atoms, 6 bands, 609 irreducible k-points): 13 s on 4 vCPUs (AMD EPYC).", "Together these used 49 vCPU-minutes."]}}